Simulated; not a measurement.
{"formula": "BaAl2Ge2", "space_group": "Pnma", "property": "Seebeck coefficient against doping and temperature", "of": {"carriers": "electrons"}, "method": {"name": "Boltzmann equation at a constant relaxation time, on r²SCAN's bands with spin–orbit coupling", "program": "The DFT code and BoltzTraP2 26.3.1", "known_error": "In our tests on six undoped semimetals at 300 K, it had the wrong sign in four, and missed the measured coefficients by 9 to 177 μV/K. In later tests with the DFT code on ScAs and WSi₂, whose bands overlap by over 1 eV, it had the right signs, and missed their small coefficients by up to 7 μV/K. Our only test on a doped crystal whose bands overlap by over 0.1 eV in r²SCAN was Cu₃SbSe₄, which is really a semiconductor, and there it missed measured coefficients by up to 340 μV/K. Our checks add no k-points between the lines that a note describes, so a value can occasionally be off by several times what they show, above all where many bands cross near an edge, as in a supercell."}, "notes": ["Each mass is that of one parabolic band with as many electrons and the same conductivity or Seebeck coefficient. Those are of the electrons alone, and count the undoped crystal's own among them.", "The values without an axis are for grains of all orientations side by side.", "While one sign of carrier conducts, the coefficient depends on how the relaxation time changes with energy, and not on its length. The second set of values has scattering in proportion to the density of states, which in doped crystals missed measurements by more, nearly always falling short, and sometimes had the wrong sign. Among undoped semimetals it had the measured sign in CoSi, NbP, NbAs, TaAs and ScAs, but on r²SCAN's bands not in Fe₂VAl.", "The highest power factor is sought among the dopings of 10¹⁷ to 10²¹ per cm³ that give the coefficient the carriers' own sign, and leave the Fermi level within 0.5 eV of the overlap.", "Doping only moves the Fermi level in the static crystal's bands, which is crude at 10²¹ per cm³. Phonon drag and polarons are left out, and whether the crystal can be so doped or so heated isn't calculated."], "caution": "Some of these results are doubtful; see the notes after them.", "structure": {"cell": {"a": 10.271, "b": 4.272, "c": 10.99}, "sites": [["Ba", "4c", 0.2484, 0.25, 0.1752], ["Al", "4c", 0.0411, 0.25, 0.8833], ["Al", "4c", 0.1003, 0.25, 0.4528], ["Ge", "4c", 0.3527, 0.25, 0.4594], ["Ge", "4c", 0.4769, 0.25, 0.843]], "relaxed_in": "r²SCAN", "starting_structure": "a measured one from the Crystallography Open Database"}, "values": {"net_doping_per_cm3": [1e+18, 1e+19, 1e+20, 1e+21], "seebeck_coefficient_microvolt_per_K": {"300 K": [-7, -10, -42, -17], "600 K": [-26, -29, -57, -35], "900 K": [-30, -33, -58, -54]}, "seebeck_coefficient_with_scattering_by_density_of_states_microvolt_per_K": {"300 K": [-34, -36, -42, -1], "600 K": [-52, -53, -61, -1], "900 K": [-57, -58, -65, -6]}, "seebeck_coefficient_by_axis_microvolt_per_K": {"a": {"300 K": [-2, -4, -21, null], "600 K": [22, 20, -2, null], "900 K": [50, 48, null, null]}, "b": {"300 K": [-17, -19, -51, -18], "600 K": [-63, -65, -84, -36], "900 K": [-82, -84, -98, -54]}, "c": {"300 K": [null, null, null, null], "600 K": [null, null, null, null], "900 K": [null, null, null, null]}}, "conductivity_over_relaxation_time_1e18_per_ohm_m_s": {"300 K": [10, 10, 12, null], "600 K": [13, 14, 15, null], "900 K": [18, 18, 19, null]}, "conductivity_over_relaxation_time_by_axis_1e18_per_ohm_m_s": {"a": {"300 K": [8.8, 8.8, 9.9, null], "600 K": [11, 11, 11, null], "900 K": [13, 13, 12, null]}, "b": {"300 K": [19, 19, 23, 150], "600 K": [24, 24, 30, 150], "900 K": [32, 32, 38, 140]}, "c": {"300 K": [null, null, null, null], "600 K": [null, null, null, null], "900 K": [null, null, null, null]}}, "undoped_seebeck_coefficient_microvolt_per_K": {"300 K": -7, "600 K": -25, "900 K": -30}, "undoped_seebeck_coefficient_with_scattering_by_density_of_states_microvolt_per_K": {"300 K": -33, "600 K": -52, "900 K": -57}, "undoped_seebeck_coefficient_by_axis_microvolt_per_K": {"a": {"300 K": -2, "600 K": 22, "900 K": 50}, "b": {"300 K": -16, "600 K": -63, "900 K": -82}, "c": {"300 K": null, "600 K": null, "900 K": null}}, "undoped_conductivity_over_relaxation_time_1e18_per_ohm_m_s": {"300 K": 10, "600 K": 13, "900 K": 18}, "undoped_conductivity_over_relaxation_time_by_axis_1e18_per_ohm_m_s": {"a": {"300 K": 8.8, "600 K": 11, "900 K": 13}, "b": {"300 K": 19, "600 K": 24, "900 K": 32}, "c": {"300 K": null, "600 K": null, "900 K": null}}, "undoped_carriers_of_each_sign_per_cm3": {"300 K": 5.6e+19, "600 K": 9.1e+19, "900 K": 1.4e+20}, "fermi_level_above_the_conduction_band_bottom_eV": {"300 K": [0.09, 0.09, 0.14, 0.51], "600 K": [0.1, 0.1, 0.14, 0.5], "900 K": [0.1, 0.11, 0.15, 0.48]}, "conductivity_mass_in_electron_masses": {"300 K": [0.26, 0.27, 0.29, null], "600 K": [0.31, 0.31, 0.32, null], "900 K": [0.34, 0.34, 0.35, null]}, "seebeck_mass_in_electron_masses": {"300 K": [0.54, 0.55, 0.6, null], "600 K": [0.59, 0.59, 0.61, 0.59], "900 K": [0.61, 0.61, 0.62, 0.62]}, "highest_power_factor_over_relaxation_time_1e10_W_per_m_K2_s": {"300 K": null, "600 K": null, "900 K": null}, "doping_at_that_power_factor_per_cm3": {"300 K": null, "600 K": null, "900 K": null}, "seebeck_coefficient_at_that_power_factor_microvolt_per_K": {"300 K": null, "600 K": null, "900 K": null}, "overlap_of_these_bands_eV": 0.14}, "ground_state": {"method": "r²SCAN", "program": "dft", "energy_above_hull_meV_per_atom": 0, "magnetic_order": "none"}, "notes_on_the_results": {"notes": ["The undoped crystal's own electrons and holes change the coefficient by 10 μV/K or more up to 10²⁰ per cm³ at 300 K, up to 10²⁰ at 600 K and up to 10²⁰ at 900 K, and the second set's often at heavier doping and lower temperature too. Those values hang on the overlap, and on giving electrons and holes the same relaxation time. r²SCAN can close a real gap. HSE06 gives these bands no gap.", "The bands have an overlap of 0.14 eV, against an overlap of 0.17 eV without spin–orbit coupling. A narrow gap or an overlap can change much with the method, and these results with it.", "Within 0.3 eV of their bottom, the conduction bands have minima at a point near k = (0.28, 0, 0.08) (2 valleys). Here k is in the reciprocal axes of the conventional cell. Valleys with a barrier of under 15 meV between them count as one. Where two bands cross, the interpolation can make the crossing look like a valley.", "The sums count the calculated bands' states within 1.2 eV of the band edges, with BoltzTraP2's limit on the Fermi function's argument (fd._FD_XMAX) set to 60. For the second set, our script finds the mean squared velocity at each energy in bins of 0.005 meV, on up to eight randomly shifted k-meshes.", "BoltzTraP2 interpolated the bands from 1,320 k-points that symmetry leaves distinct, and misses further points near the edges by about 1 meV. The crystal's lattice planes lie up to 11.0 Å apart, so each k-point near a band edge was put on a line of 16 across the zone, at right angles to those planes. As a check, the sums were repeated with lines of half as many, and with a Fourier series that is smoother from one line to the next, and on a coarser mesh of the interpolated bands, each time with other random shifts. That changes the given tables of Seebeck coefficients and conductivities by 5% or less, with a coefficient's size taken as at least 86 μV/K and at most 500. Any that it changes by over 5%, or doesn't give, is null, as is an axis's coefficient wherever its conductivity is. So is any mass or power factor that rests on one, or itself changes by over 10%, or whose best doping isn't settled.", "If the real crystal has a gap, even HSE06 may leave it too narrow or closed, since the structure was relaxed without one, which can move the bonds that set it.", "The undoped values hang on the overlap, and the coefficient above all on the assumption that electrons and holes have the same relaxation time.", "The remaining notes are on the crystal's structure and ground state.", "The ground state's bands, in r²SCAN, touch or overlap only slightly, and that functional can close a real gap."]}, "run_times": {"this_property": ["r²SCAN+SOC single point with band energies, 5 runs (20 atoms, 108 k-points): from 43 s (bands at 24 k-points) to 2.9 min (bands at 190 k-points) on 16 vCPUs (AMD EPYC), summing to 9.5 min.", "r²SCAN+SOC single point with band energies, 4 runs (20 atoms, 108 k-points): from 2.6 min to 5.8 min (both of those: bands at 199 k-points) on 16 vCPUs (Intel Xeon), summing to 18 min.", "BoltzTraP2, band interpolation and Boltzmann transport, 4 runs (20 atoms, 15 bands): from 22 s (950 irreducible k-points) to 40 s (1,320 irreducible k-points) on 4 vCPUs (AMD EPYC), summing to 1.9 min.", "BoltzTraP2, band interpolation and search for valleys (20 atoms, 15 bands, 529 irreducible k-points): 6 s on 4 vCPUs (AMD EPYC).", "Together these used 7.5 vCPU-hours."]}}